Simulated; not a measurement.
{"material": "AlN with Zn on 25% of the cation sites and W on 8.33% of the cation sites, stress-free", "series": ["AlN with 3n Zn on cation sites and n W on cation sites, in a cell of 48 formula units, stress-free: the number n changes"], "method": "Plane-wave PAW DFT in our DFT code, with static nuclei, in a neutral periodic cell of 48 formula units, Al32Zn12W4N48. Structures were searched with the learned potential PET-MAD, which also proposed the steps, and relaxed on r²SCAN+rVV10's forces at the k-point (¼, ¼, ¼). Values in r²SCAN, PBEsol and LDA are each relaxed again in that functional, on its own lattice, and HSE06's are single points on the r²SCAN+rVV10 structures. Energies, gaps and charges are taken on four k-points that include Γ, after a search for lower electronic states, which also tries spin in the main method, and in the others if the gap is narrow. A gap is between the last filled and the first empty level there, a defect's included. The smooth cutoff is centred at 570 eV, or 510 eV in HSE06. The cell's size and c/a are free, and it keeps its hexagonal or cubic shape. The cations are in one fixed quasi-random arrangement. Coordinations are Hoppe's effective ones, with their weighted bond lengths. The layered structure is the wurtzite's own cell, relaxed with each column's mean buckling held at zero, so it needn't be a minimum. Rock salt and zinc blende have a quasi-random arrangement of their own. Two cells' levels are lined up by the mean electrostatic potential at their N atoms. There is no vibrational, surface or interface energy.", "known_errors": ["The checks against measurements give mean differences, for r²SCAN+rVV10 unless another method is named. Our marks were set beforehand. A value's is in brackets, and changes between compositions or stresses have to be within 50% of their size, with 80% going the right way.", "The lattice constant a, against AlScN and GaScN films: 0.8% off on 13 values (mark 1%); the changes are 31% off; 9 of 9 go the right way. This met our marks.", "The ratio c/a, against AlScN, AlBN, GaScN and ZnMgO films: 0.9% off on 20 values (mark 1.5%); the changes are 33% off; 12 of 12 go the right way. This met our marks.", "The HSE06 gap, against AlScN, AlBN, AlYN and ZnMgO films: 12% off on 13 values (mark 10%); the changes are 39% off; 7 of 8 go the right way. This missed our marks.", "The dopant's share past which rock salt is lower than wurtzite, against where it first appears in films: 33% off on 4 values (mark 25%). This missed our marks. It's 49% against 35 to 40% in AlScN, 37% against 58% in ZnMgO, and 19% against 30% in AlCrN.", "Other dopants weren't checked, nor the effects of vacancies or strain.", "VASP's r²SCAN+rVV10 differs by 1% on 7 energies (of 339 meV per formula unit on average).", "In undoped crystals, on 33 energies (of 350 meV per formula unit on average), the differences from the RPA are 3% for r²SCAN+rVV10, 5% for r²SCAN, 9% for PBEsol, 6% for LDA and 4% for HSE06.", "A doped cell's stress-free phases are searched twice, the second time harder. So a lower form may remain.", "Another quasi-random arrangement of the dopants changed 36 energies between phases by 5% on average, and 27 meV per formula unit at most."], "doubts": ["Some of these results are doubtful; see the notes after them."], "energy_over_the_wurtzite_phase_meV_per_formula_unit": {"layered hexagonal (held flat)": {"r²SCAN+rVV10": 208.0, "r²SCAN": 219.5, "PBEsol": 177.3, "LDA": 173.7, "HSE06": 217.0, "methods_agree_on_the_sign": "yes"}, "rock salt": {"r²SCAN+rVV10": 293.2, "r²SCAN": 340.5, "PBEsol": 227.7, "LDA": 216.9, "HSE06": 301.2, "methods_agree_on_the_sign": "yes"}, "zinc blende": {"r²SCAN+rVV10": -33.4, "r²SCAN": -32.4, "PBEsol": -34.3, "LDA": -36.3, "HSE06": -28.4, "methods_agree_on_the_sign": "yes"}}, "lowest_of_these": {"r²SCAN+rVV10": "zinc blende", "r²SCAN": "zinc blende", "PBEsol": "zinc blende", "LDA": "zinc blende", "HSE06": "zinc blende"}, "changes": {"from": "AlN, stress-free", "the layered hexagonal (held flat) phase's energy over the wurtzite phase's, in meV per formula unit": {"r²SCAN+rVV10": -9.4, "r²SCAN": -7.9, "PBEsol": -7.4, "LDA": -7.5, "HSE06": 1.1, "methods_agree_on_the_sign": "too close to tell"}, "the rock salt phase's energy over the wurtzite phase's, in meV per formula unit": {"r²SCAN+rVV10": -7.7, "r²SCAN": -1.7, "PBEsol": 19.0, "LDA": 22.9, "HSE06": 10.8, "methods_agree_on_the_sign": "no"}, "the zinc blende phase's energy over the wurtzite phase's, in meV per formula unit": {"r²SCAN+rVV10": -81.3, "r²SCAN": -80.7, "PBEsol": -78.8, "LDA": -81.4, "HSE06": -80.7, "methods_agree_on_the_sign": "yes"}, "the wurtzite phase's gap, in eV": {"r²SCAN+rVV10": -4.54, "r²SCAN": -4.51, "PBEsol": -3.9, "LDA": -4.28, "HSE06": -4.54, "methods_agree_on_the_sign": "yes"}, "the wurtzite phase's last filled and first empty levels, in eV": {"HSE06": [2.23, -2.31]}}, "phases": {"wurtzite": {"search": "PET-MAD relaxed 51 starts, of which 51 kept this phase, and r²SCAN+rVV10 refined 2.", "r²SCAN+rVV10": {"a_A": 3.172, "c_A": 5.077, "c_over_a": 1.601, "mean_u": 0.379, "least_and_most_buckling_of_a_column_A": [0.46, 0.71], "volume_per_cation_site_A3": 22.12, "by_element": {"Al": {"coordination": 3.8, "bond_A": 1.886, "bader_charge_e": 2.5}, "W": {"coordination": 3.9, "bond_A": 1.871, "bader_charge_e": 2.47}, "Zn": {"coordination": 3.6, "bond_A": 2.006, "bader_charge_e": 1.1}, "N": {"coordination": 3.7, "bond_A": 1.909, "bader_charge_e": -2.15}}}, "r²SCAN": {"a_A": 3.178, "c_A": 5.088}, "PBEsol": {"a_A": 3.177, "c_A": 5.085}, "LDA": {"a_A": 3.148, "c_A": 5.041}, "gap_eV": {"r²SCAN+rVV10": 0.35, "r²SCAN": 0.39, "PBEsol": 0.21, "LDA": 0.14, "HSE06": 1.09}}, "layered hexagonal (held flat)": {"r²SCAN+rVV10": {"a_A": 3.346, "c_A": 4.299, "c_over_a": 1.285, "mean_u": 0.5, "least_and_most_buckling_of_a_column_A": [0.0, 0.0], "volume_per_cation_site_A3": 20.84, "by_element": {"Al": {"coordination": 4.3, "bond_A": 1.937, "bader_charge_e": 2.52}, "W": {"coordination": 4.3, "bond_A": 1.94, "bader_charge_e": 2.46}, "Zn": {"coordination": 4.4, "bond_A": 2.061, "bader_charge_e": 1.16}, "N": {"coordination": 4.2, "bond_A": 1.961, "bader_charge_e": -2.18}}, "moment_muB": 1.0}, "r²SCAN": {"a_A": 3.35, "c_A": 4.311}, "PBEsol": {"a_A": 3.352, "c_A": 4.302}, "LDA": {"a_A": 3.324, "c_A": 4.261}, "gap_eV": {"r²SCAN+rVV10": 0.0, "r²SCAN": 0.0, "PBEsol": 0.12, "LDA": 0.04, "HSE06": 0.0}}, "rock salt": {"search": "PET-MAD relaxed 51 starts, of which 51 kept this phase, and r²SCAN+rVV10 refined 3.", "r²SCAN+rVV10": {"a_A": 4.147, "volume_per_cation_site_A3": 17.83, "by_element": {"Al": {"coordination": 5.7, "bond_A": 2.035, "bader_charge_e": 2.54}, "Zn": {"coordination": 5.8, "bond_A": 2.146, "bader_charge_e": 1.21}, "W": {"coordination": 5.2, "bond_A": 1.99, "bader_charge_e": 2.64}, "N": {"coordination": 5.6, "bond_A": 2.054, "bader_charge_e": -2.21}}}, "r²SCAN": {"a_A": 4.154}, "PBEsol": {"a_A": 4.152}, "LDA": {"a_A": 4.116}, "gap_eV": {"r²SCAN+rVV10": 1.16, "r²SCAN": 1.21, "PBEsol": 0.92, "LDA": 0.82, "HSE06": 1.92}, "last_filled_and_first_empty_levels'_shifts_from_the_wurtzite_phase_eV": {"HSE06": [-0.66, 0.17]}}, "zinc blende": {"search": "PET-MAD relaxed 51 starts, of which 51 kept this phase, and r²SCAN+rVV10 refined 2.", "r²SCAN+rVV10": {"a_A": 4.452, "volume_per_cation_site_A3": 22.07, "by_element": {"Al": {"coordination": 3.9, "bond_A": 1.889, "bader_charge_e": 2.49}, "Zn": {"coordination": 3.7, "bond_A": 2.008, "bader_charge_e": 1.09}, "W": {"coordination": 4.0, "bond_A": 1.87, "bader_charge_e": 2.49}, "N": {"coordination": 3.8, "bond_A": 1.91, "bader_charge_e": -2.14}}}, "r²SCAN": {"a_A": 4.461}, "PBEsol": {"a_A": 4.458}, "LDA": {"a_A": 4.42}, "gap_eV": {"r²SCAN+rVV10": 1.16, "r²SCAN": 1.2, "PBEsol": 0.95, "LDA": 0.89, "HSE06": 1.99}, "last_filled_and_first_empty_levels'_shifts_from_the_wurtzite_phase_eV": {"HSE06": [-0.38, 0.52]}}}, "r²SCAN+rVV10_structure_of_the_wurtzite_phase": {"cell_A": [[9.516, 0.0, 0.0], [0.0, 10.989, 0.0], [0.0, 0.0, 10.154]], "fractional_positions": {"Al": "0.0057 0.0031 0.0031; 0.1595 0.2504 0.9956; 0.9917 0.1611 0.2516; 0.9989 0.0005 0.4990; 0.1616 0.2454 0.4943; 0.9913 0.1620 0.7525; 0.1581 0.4208 0.7570; 0.0012 0.6782 0.2571; 0.1638 0.9169 0.2547; 0.9923 0.5043 0.5013; 0.0008 0.6705 0.7499; 0.1539 0.9114 0.7527; 0.3369 0.1622 0.2587; 0.5080 0.4152 0.2530; 0.5057 0.2498 0.4815; 0.3251 0.5047 0.9977; 0.5018 0.7366 0.0029; 0.4953 0.9124 0.2551; 0.5044 0.7493 0.5006; 0.5076 0.9130 0.7413; 0.8362 0.2539 0.0029; 0.6701 0.1702 0.2528; 0.6700 0.9972 0.4966; 0.8337 0.2514 0.4992; 0.6799 0.1599 0.7449; 0.8385 0.4152 0.7497; 0.6744 0.5053 0.0008; 0.8432 0.9116 0.2543; 0.6710 0.5039 0.4908; 0.8335 0.7481 0.4965; 0.6691 0.6766 0.7491; 0.8361 0.9135 0.7395", "W": "0.1652 0.4146 0.2495; 0.3304 0.1656 0.7409; 0.5034 0.4159 0.7484; 0.6677 0.9977 0.9984", "Zn": "0.9941 0.5026 0.9919; 0.1608 0.7484 0.0037; 0.1664 0.7523 0.4985; 0.3249 0.9821 0.0128; 0.5003 0.2499 0.0122; 0.3337 0.9922 0.4854; 0.3343 0.6879 0.2558; 0.3453 0.5089 0.4915; 0.3303 0.6878 0.7568; 0.8242 0.4161 0.2547; 0.8351 0.7343 0.0096; 0.6646 0.6694 0.2531", "N": "0.9984 0.0030 0.1883; 0.1635 0.2454 0.1884; 0.9965 0.1688 0.4395; 0.1560 0.4110 0.4348; 0.9960 0.0035 0.6885; 0.1596 0.2466 0.6879; 0.9974 0.1696 0.9391; 0.1749 0.4083 0.9385; 0.0148 0.5036 0.1977; 0.1566 0.7589 0.1989; 0.9885 0.6595 0.4396; 0.1543 0.9283 0.4358; 0.0009 0.4973 0.6891; 0.1557 0.7562 0.6945; 0.9972 0.6646 0.9278; 0.1564 0.9274 0.9316; 0.3345 0.0030 0.2044; 0.4996 0.2462 0.2049; 0.3329 0.1805 0.4460; 0.5156 0.4113 0.4396; 0.3344 0.0024 0.7030; 0.5094 0.2431 0.6890; 0.3247 0.1739 0.9193; 0.4978 0.4215 0.9297; 0.3326 0.4799 0.1865; 0.5042 0.7645 0.1788; 0.3443 0.6738 0.4471; 0.5144 0.9142 0.4383; 0.3361 0.4752 0.6955; 0.5107 0.7569 0.6872; 0.3413 0.6604 0.9481; 0.5133 0.9145 0.9310; 0.6693 0.0023 0.1853; 0.8331 0.2398 0.1860; 0.6707 0.1638 0.4405; 0.8331 0.4146 0.4555; 0.6692 0.0008 0.6876; 0.8339 0.2491 0.6896; 0.6711 0.1608 0.9344; 0.8186 0.4074 0.9323; 0.6564 0.4944 0.1797; 0.8409 0.7556 0.2000; 0.6685 0.6660 0.4549; 0.8344 0.9191 0.4413; 0.6648 0.5008 0.6898; 0.8342 0.7519 0.6874; 0.6591 0.6605 0.9310; 0.8315 0.9333 0.9328"}}, "notes_on_the_results": {"doubts": ["The search for electronic states lowered the layered phase by 0.06 eV a cell in r²SCAN+rVV10, 0.07 eV a cell in r²SCAN and 0.24 eV a cell in HSE06. The lower energy is used, but the atoms weren't relaxed again in that state.", "In the layered phase our DFT code warned of lower_state_not_reached.", "In r²SCAN+rVV10 the layered phase has almost no gap, for which these k-points are few."]}, "run_times": ["one phase's search with PET-MAD, and its r²SCAN+rVV10 relaxations in our DFT code, 6 runs (96 atoms): 127 to 385 s each on 8 vCPUs (Intel Xeon).", "one route's r²SCAN+rVV10 relaxations and elastic bands in our DFT code, with starts and steps from PET-MAD (96 atoms): 1,703 s on 8 vCPUs (Intel Xeon).", "r²SCAN+rVV10 single points in our DFT code, with a search for lower electronic states and Bader charges (96 atoms): 1,094 s on 8 vCPUs (AMD EPYC).", "the phases, bands and saddle relaxed again in r²SCAN, in our DFT code, with steps from PET-MAD (96 atoms): 452 s on 8 vCPUs (AMD EPYC).", "r²SCAN single points in our DFT code, with a search for lower electronic states (96 atoms): 2,272 s on 8 vCPUs (Intel Xeon).", "the phases, bands and saddle relaxed again in PBEsol, in our DFT code, with steps from PET-MAD (96 atoms): 418 s on 8 vCPUs (AMD EPYC).", "PBEsol single points in our DFT code, with a search for lower electronic states (96 atoms): 441 s on 8 vCPUs (AMD EPYC).", "the phases, bands and saddle relaxed again in LDA, in our DFT code, with steps from PET-MAD (96 atoms): 503 s on 8 vCPUs (AMD EPYC).", "LDA single points in our DFT code, with a search for lower electronic states (96 atoms): 738 s on 8 vCPUs (Intel Xeon).", "HSE06 single points in our DFT code, with a search for lower electronic states (96 atoms): 197 s on one H100."]}